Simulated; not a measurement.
{"formula": "Sc2Zn16Sn", "space_group": "R3m", "property": "plasma frequency and Fermi velocity", "method": {"name": "r²SCAN", "program": "The DFT code and BoltzTraP2 26.3.1", "known_error": "In our tests on 28 metals, its plasma frequencies missed the measured ones by 13% in the median and were mostly too high, most of all in the magnets Fe and FeSn, at 1.7 and 2.6 times the measured."}, "notes": ["BoltzTraP2 interpolated the bands from 552 irreducible k-points. The sums over the Fermi surface are at 300 K, without spin–orbit coupling. The plasma frequency is Drude's, unscreened. All electrons are taken to have one mean free path λ, which isn't calculated. Correlations that make electrons heavier are left out.", "The remaining notes are on the crystal's structure and ground state.", "r²SCAN puts grey tin, the reference for Sn, about 0.1 eV per atom too far below white tin, the metal (against the real difference in Mehl et al., arXiv:2010.07168). So a metal's formation energy can be about 0.1 eV too high for each Sn atom, as our fit to measured intermetallics also finds, with a wide scatter. That changes its energy above the hull only where elemental Sn is a competing phase."], "values": {"plasma_frequency_eV": 4.2, "rms_fermi_velocity_1e5_m_per_s": 6.71, "resistivity_times_mean_free_path_1e-16_ohm_m2": 20.1, "lowest_plasma_frequency_eV": 3.86, "highest_plasma_frequency_eV": 4.81, "resistivity_times_mean_free_path_along_best_axis_1e-16_ohm_m2": 16.8, "resistivity_times_mean_free_path_along_worst_axis_1e-16_ohm_m2": 22.2}, "structure": {"cell": {"a": 8.926, "c": 12.798}, "sites": [["Sc", "3a", 0, 0, 0], ["Sc", "3a", 0, 0, 0.324], ["Zn", "3a", 0, 0, 0.5531], ["Zn", "9b", 0.1593, 0.8407, 0.4914], ["Zn", "9b", 0.1631, 0.8369, 0.1503], ["Zn", "9b", 0.1791, 0.8209, 0.8342], ["Zn", "18c", 0.0012, 0.3189, 0.6582], ["Sn", "3a", 0, 0, 0.7608]], "relaxed_in": "r²SCAN", "starting_structure": "a calculated one from the Alexandria database"}, "ground_state": {"method": "r²SCAN", "program": "dft", "energy_above_hull_meV_per_atom": 28, "magnetic_order": "none"}, "notes_on_the_results": {"notes": ["The plasma frequency is 3.86 eV in the ab plane and 4.81 along c, with a root mean square of 4.20. On their own k-mesh, these sums have 0.23 states per eV and atom at the Fermi level.", "The resistivity times λ is 22.2 × 10⁻¹⁶ Ω m² in the ab plane and 16.8 along c, with a harmonic mean of 20.1."]}, "run_times": {"this_property": ["r²SCAN single point with band energies, 7 runs (19 atoms, 175 k-points): from 17 s (bands at 44 k-points) to 2.0 min (bands at 320 k-points) on 16 vCPUs, summing to 7.8 min.", "BoltzTraP2, band interpolation and Boltzmann transport, 4 runs (19 atoms): from 4 s (4 bands, 44 irreducible k-points) to 7 s (6 bands, 266 irreducible k-points) on 4 vCPUs (AMD EPYC), summing to 22 s.", "Together these used 2.1 vCPU-hours."]}}